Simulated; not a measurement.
{"title": "Selective deposition: H₂ [hydrogen] on what RuCp₂ [bis(cyclopentadienyl)ruthenium] leaves on Cu₂O(100) with 5.6 bridging OH per nm² (a model of copper's native oxide)", "notation": "A star marks what is bound to the surface. Cp is cyclopentadienyl. Where an atom is called the face's, it may be the fragment's.", "series": [{"series": "Selective deposition: H₂ [hydrogen] on what RuCp₂ [bis(cyclopentadienyl)ruthenium] leaves on each surface", "what_changes": "the surface"}, {"series": "Selective deposition: H₂ [hydrogen] on what each precursor leaves on Cu₂O(100) with 5.6 bridging OH per nm² (a model of copper's native oxide)", "what_changes": "the precursor"}, {"series": "Selective deposition: each co-reactant on what RuCp₂ [bis(cyclopentadienyl)ruthenium] leaves on Cu₂O(100) with 5.6 bridging OH per nm² (a model of copper's native oxide)", "what_changes": "the co-reactant"}], "method": {"slab": "The slab was cut from the bulk crystal, with 4 planes of Cu, and an H on each outer O of both sides, so that every Cu is Cu(I) with two bonds. The whole slab was relaxed, and its lower half then held. Three anneals of 1.5 ps from 550 K in r²SCAN+rVV10 found no lower form. It carries the product of the fastest first reaction that was found, RuCp₂ → C₁₀H₉Ru* + H*, by C–H scission, and then H₂O leaves to the gas, taking the face's OH with it. For this record DFT relaxed all but the 56 held atoms of the slab's 138 (Cu₆₄RuC₁₀H₂₄O₃₉), in a periodic cell of 11.96 by 11.96 Å at 90° (1.43 nm²) that is 30 Å high.", "dft": "Plane-wave PAW DFT, with a cutoff of 540 eV (around which the plane waves fade out), the Γ point alone, Gaussian smearing of 0.01 eV and a dipole correction. Each gas is one molecule in a box, at the same cutoff. Structures were converged on r²SCAN+rVV10's own forces, to 0.03 eV/Å unless a doubt says otherwise, by our optimiser, in which a learned potential only chooses the next point. Each energy is then a single point with a search for lower electronic states, magnetic ones included. The values in HSE06-D3(BJ), optB88-vdW and rev-vdW-DF2 are such single points on r²SCAN+rVV10's structures, and not those methods' own minima or saddles. ωB97M-V was run only where r²SCAN+rVV10 gives the slab a gap of over 1.2 eV in all the states concerned.", "search_for_poses": "The bound state is the lowest unreacted one that the searches for reactions met, so only places near the reacting sites were tried.", "search_for_reactions": "The sorts of reaction were chosen by rule, from the molecule's groups and the face's sites. Each was searched with the potential PET-MAD (PET-MAD-S 1.6, learned from r²SCAN without spin), with D3(BJ) added, from many docked starts at a few sites of each kind, by climbing from half-made bonds and by driving them. A second search with a learned potential proposed further paths. DFT followed the likeliest paths of the likeliest sorts, going by their tops and by how firmly their products are held. A product is its own path's, and a lower one may lie at another site. A saddle has a negative curvature in DFT, and was followed down on both sides. No barrier was searched for between the gas, the bound state and a path's own start. A lower path, or another reaction altogether, may exist.", "warnings": "The optimiser's points go through the program's interface for dynamics, which can warn of a trajectory's energy whenever the search jumps to an unrelated structure. A real change of electronic state at a given structure shows against its single point, and is then listed as a doubt.", "states": "All of these are r²SCAN+rVV10's, unless a key names another method. An atom's number is its place in the cell, and a bonded neighbour is any atom within about 1.3 times the sum of the covalent radii, which at a saddle can be a mere contact. Energies count from the surface before the step, with any arriving gas far away. An imaginary wavenumber is from DFT's curvature along a direction that the optimiser's model gave, so its size is a lower limit. A slab's gap and edges are those of the whole thin slab at its k-points, surface states and underside included, so they aren't the material's own. Where a molecule has no bound empty level, its LUMO is a state of its box. The dipole is the whole cell's, and is positive where its positive end is on top. Lists of vibrations hold the other atoms still, and so can give a smaller imaginary one. Positions are those of the molecule and the atoms that hold it, with the vacuum along +z."}, "known_errors": ["This method's transition states missed our check against measurements: r²SCAN+rVV10 put 18 of 19, mostly of small molecules on silicon and metals, lower against the gas than experiments do, and was off by 0.38 eV on average (76% of their mean size, or 3.7 decades in a rate at 250 °C), and rev-vdW-DF2 by 0.30 eV (59%). A second check judged r²SCAN+rVV10's mean errors by pass marks that we fixed beforehand. Its measurements are mostly of small molecules, and its desorptions mostly of weakly bound ones, near 200 K. The 55 free-energy barriers to desorption from metals were 22% off, mostly too high, which passes, but is no better than guessing one value for all (rev-vdW-DF2 was 30% off, mostly too low, and misses). Without Au and Ag r²SCAN+rVV10's error is 32%, which would miss. The 31 on bare oxides and graphite were 18% off, which passes (rev-vdW-DF2 was 29% off, and misses). The 20 prefactors of desorption were 1.5 decades off, mostly too high, which only just passes, but is no better than guessing one value for all. The 16 free-energy barriers to a first reaction on metals were 26% off, mostly too low, which misses (rev-vdW-DF2 was 26% off, mostly too low, and misses). The 14 free-energy barriers to a layer's decomposition on metals were 51% off, mostly too high, which misses, and is no better than guessing one value for all (rev-vdW-DF2 was 50% off, and misses). The worst was four times too high, in a perfect layer that left its fragments no free site, and 3 more layers gave no value. The 10 chances that a precursor reacts at a collision were 4.2 decades off, too high in 8, which misses, and is no better than guessing one value for all (rev-vdW-DF2 was 4.0 decades off, too high in 8, and misses). About half of those references are our estimates from the dose that saturates a face, whereas the calculation is for its best site. The 12 chances that H₂ or CH₄ reacts at a collision with a metal were 1.6 decades off, too high in 12, which passes (rev-vdW-DF2 was 1.0 decades off, too high in 10, and passes). The 43 full layers' densities were 27% off, which misses. On metals the outcome was right for 42 of 43 molecules that react on heating, and 18 of 27 that leave whole, which misses. Another 5 of its slowest cases hadn't ended. No rate was checked for a precursor of Mo, Ru or Hf, on a native oxide, or for any precursor on a layer.", "In r²SCAN+rVV10, 39 bound states moved by 0.02 eV on average (1% of the binding), and by 0.2 eV at most. The tops of 34 fastest reactions moved by 0.11 eV (11% of the barrier): four were lower by 0.1 to 0.5 eV, and three were higher, the worst by 0.8 and 1.2 eV. Once a slower reaction's top fell by 0.5 eV, which made it the fastest. Both searches share their potentials and their rules for sites, so they can miss the same path.", "Outside the rates, energies are electronic ones, extrapolated to no smearing, with no zero-point, thermal or entropy terms and no spin–orbit coupling. They hold for this slab and coverage, and the slab's size wasn't varied for this case.", "The face is one ideal slab, without steps, defects or impurities other than any that its description names, and it carries one such molecule in each cell.", "These are calculated steps on ideal slabs, and no forecast of whether or where a film grows, even where the methods agree. A rule that we built on such steps called 22 of 50 published cases of selective deposition rightly (44%), where always saying “no selectivity” gets 25."], "doubts": ["A real native oxide is disordered, can have Cu(II) at its top, and has the metal beneath it. This slab has none of those, and no Cu that lacks a bond.", "The fragment is taken as given. By r²SCAN+rVV10 at 250 °C and 10 Pa it forms at 10^-5.2 s⁻¹ for each site. That first reaction has doubts of its own."], "binding": {"value": {"quantity": "adsorption energy, which is negative where it binds. With its sign turned it's the barrier to desorption, if none lies in the way of adsorption", "eV": {"r²SCAN+rVV10": -0.07, "HSE06-D3(BJ)": -0.13, "optB88-vdW": -0.11, "rev-vdW-DF2": -0.08}, "agreement": "The slab's 4 methods with dispersion agree on the sign, and span 0.06 eV, about a value near zero."}, "held_by": "no bond or hydrogen bond, going by distances", "shortest_distances_Å": {"its H to the face's Cu": 2.93}, "states": {"the surface alone": {"bonded_neighbours_Å": {"Cu92": "O79 1.83, O99 1.85", "H113": "O98 0.97"}, "bader_charges_e": {"Cu92": 0.59, "H113": 0.57}, "gap_eV": {"r²SCAN+rVV10": 1.17, "HSE06-D3(BJ)": 2.41}, "band_edges_from_the_vacuum_eV": {"r²SCAN+rVV10": {"highest_filled": -3.76, "lowest_empty": -2.59}, "HSE06-D3(BJ)": {"highest_filled": -4.54, "lowest_empty": -2.13}}, "dipole_e_Å": 0.33}, "the free molecule": {"bonded_neighbours_Å": {"H139": "H140 0.74", "H140": "H139 0.74"}, "bader_charges_e": {"H139": 0.0, "H140": 0.0}, "homo_lumo_gap_eV": {"r²SCAN+rVV10": 10.91, "HSE06-D3(BJ)": 11.49}}, "the bound molecule": {"bonded_neighbours_Å": {"Cu92": "O79 1.84, O99 1.85, Cu60 2.81, Cu84 2.81", "H113": "O98 0.97", "H139": "H140 0.75", "H140": "H139 0.75"}, "bader_charges_e": {"Cu92": 0.59, "H113": 0.58, "H139": -0.01, "H140": 0.01, "sum over the atoms from the gas": 0.0}, "gap_eV": {"r²SCAN+rVV10": 1.17, "HSE06-D3(BJ)": 2.41}, "dipole_e_Å": 0.33}}, "vibrations": {"method": "r²SCAN+rVV10, harmonic, with imaginary wavenumbers written as negative", "moving_atoms": "H2", "zero_point_energy_less_the_reactants_eV": 0.05, "wavenumbers_per_cm": [4330, 417, 190, 161, 130, 34]}, "positions_Å": "Cu60 7.48 14.94 11.85; O79 5.98 11.97 12.87; Cu84 6.10 16.35 13.89; Cu92 6.07 13.54 13.84; O98 3.05 11.99 14.85; O99 6.14 14.92 15.06; H113 3.81 12.01 15.45; H139 5.28 12.13 17.05; H140 5.52 12.65 16.57"}, "reactions": [{"sort": "transfer of its hydrogen to the fragment's C₅H₅", "equation": "Ru(C₅H₅)(C₅H₄)* + H₂ → RuH(C₅H₄)* + CpH", "reacting_bonds": {"where_the_path's_search_began": "at the grafted Ru, with the molecule's hydrogen going straight to the C₅H₅", "bonds_to_form": ["H140–C130", "Ru119–H139"], "bonds_to_break": ["H139–H140"], "bonds_free_to_break_or_stay": ["Ru119–C129", "Ru119–C130", "Ru119–C131", "Ru119–C132", "Ru119–C133"]}, "outcome": "Three saddles were found on the path.", "values": [{"quantity": "barrier, from the bound molecule to the highest saddle", "eV": {"r²SCAN+rVV10": 1.62, "HSE06-D3(BJ)": 1.71, "optB88-vdW": 1.59, "rev-vdW-DF2": 1.58}, "agreement": "The slab's 4 methods with dispersion span 0.13 eV, or 8% of r²SCAN+rVV10's value."}, {"quantity": "energy of the highest saddle, from the reactants apart", "eV": {"r²SCAN+rVV10": 1.55, "HSE06-D3(BJ)": 1.58, "optB88-vdW": 1.48, "rev-vdW-DF2": 1.5}, "agreement": "The slab's 4 methods with dispersion agree on the sign, and span 0.10 eV, or 6% of r²SCAN+rVV10's value."}, {"quantity": "reaction energy with all the products on the surface, from the reactants apart", "eV": {"r²SCAN+rVV10": 1.28, "HSE06-D3(BJ)": 1.31, "optB88-vdW": 1.25, "rev-vdW-DF2": 1.28}, "agreement": "The slab's 4 methods with dispersion agree on the sign, and span 0.06 eV, or 5% of r²SCAN+rVV10's value."}, {"quantity": "reaction energy with the by-product in the gas, from the reactants apart", "eV": {"r²SCAN+rVV10": 2.44, "HSE06-D3(BJ)": 2.72, "optB88-vdW": 2.41, "rev-vdW-DF2": 2.37}, "agreement": "The slab's 4 methods with dispersion agree on the sign, and span 0.35 eV, or 14% of r²SCAN+rVV10's value."}, {"quantity": "desorption energy of the by-product, which includes the surface's relaxation afterwards, with no barrier searched for", "eV": {"r²SCAN+rVV10": 1.16, "HSE06-D3(BJ)": 1.41, "optB88-vdW": 1.16, "rev-vdW-DF2": 1.1}, "agreement": "The slab's 4 methods with dispersion agree on the sign, and span 0.31 eV, or 27% of r²SCAN+rVV10's value."}], "notes": ["HSE06-D3(BJ)'s values are less sure, since the program warned of the surface after the step (unconfirmed state)."], "states": [{"state": "the path's start", "is": "a minimum", "energy_eV": -0.07, "lengths_Å": {"H140–C130": 4.6, "Ru119–H139": 5.38, "H139–H140": 0.75, "Ru119–C129": 2.2, "Ru119–C130": 2.17, "Ru119–C131": 2.16, "Ru119–C132": 2.2, "Ru119–C133": 2.22}, "bonded_neighbours_Å": {"Ru119": "10 C at 2.16 to 2.26", "C129": "H134 1.08, C130 1.42, C133 1.43, Ru119 2.20", "C130": "H135 1.08, C129 1.42, C131 1.43, Ru119 2.17", "C131": "H136 1.08, C132 1.43, C130 1.43, Ru119 2.16", "C132": "H137 1.08, C133 1.43, C131 1.43, Ru119 2.20", "C133": "H138 1.08, C132 1.43, C129 1.43, Ru119 2.22", "H139": "H140 0.75", "H140": "H139 0.75"}, "bader_charges_e": {"Ru119": 0.65, "C129": -0.13, "C130": -0.11, "C131": -0.11, "C132": -0.12, "C133": -0.14, "H139": -0.01, "H140": 0.01, "sum over the atoms from the gas": 0.0}, "gap_eV": {"r²SCAN+rVV10": 1.17, "HSE06-D3(BJ)": 2.41}, "dipole_e_Å": 0.33}, {"state": "saddle 1", "is": "a saddle", "energy_eV": 1.55, "lengths_Å": {"H140–C130": 2.93, "Ru119–H139": 2.1, "H139–H140": 0.79, "Ru119–C129": 2.8, "Ru119–C130": 2.32, "Ru119–C131": 2.15, "Ru119–C132": 2.32, "Ru119–C133": 2.79}, "angles_deg": {"H139–H140–C130": 106, "Ru119–C130–H140": 44, "H140–H139–Ru119": 75, "C129–Ru119–H139": 66, "C130–Ru119–H139": 94, "C131–Ru119–H139": 118, "C132–Ru119–H139": 94, "C133–Ru119–H139": 66}, "imaginary_wavenumber_per_cm": 294, "bonded_neighbours_Å": {"Ru119": "8 C at 2.11 to 2.32", "C129": "H134 1.08, C133 1.38, C130 1.44", "C130": "H135 1.08, C131 1.42, C129 1.44, Ru119 2.32", "C131": "H136 1.08, C132 1.42, C130 1.42, Ru119 2.15", "C132": "H137 1.08, C131 1.42, C133 1.45, Ru119 2.32", "C133": "H138 1.08, C129 1.38, C132 1.45", "H139": "H140 0.79", "H140": "H139 0.79"}, "bader_charges_e": {"Ru119": 0.68, "C129": -0.05, "C130": -0.12, "C131": -0.11, "C132": -0.16, "C133": -0.08, "H139": -0.07, "H140": 0.01}, "gap_eV": {"r²SCAN+rVV10": 1.17, "HSE06-D3(BJ)": 2.33}, "dipole_e_Å": 0.12}, {"state": "intermediate 1", "is": "a minimum", "energy_eV": 1.37, "lengths_Å": {"H140–C130": 2.53, "Ru119–H139": 1.74, "H139–H140": 0.9, "Ru119–C129": 3.05, "Ru119–C130": 2.39, "Ru119–C131": 2.13, "Ru119–C132": 2.37, "Ru119–C133": 3.04}, "other_bonds_since_the_reactants": "Ru119–H140 formed"}, {"state": "saddle 2", "is": "a saddle", "energy_eV": 1.45, "lengths_Å": {"H140–C130": 2.35, "Ru119–H139": 1.64, "H139–H140": 1.32, "Ru119–C129": 3.04, "Ru119–C130": 2.32, "Ru119–C131": 2.12, "Ru119–C132": 2.36, "Ru119–C133": 3.05}, "angles_deg": {"H139–H140–C130": 101, "Ru119–C130–H140": 40, "H140–H139–Ru119": 64, "C129–Ru119–H139": 66, "C130–Ru119–H139": 93, "C131–Ru119–H139": 110, "C132–Ru119–H139": 81, "C133–Ru119–H139": 60}, "imaginary_wavenumber_per_cm": 451, "bonded_neighbours_Å": {"Ru119": "H140 1.60, H139 1.64, 8 C at 2.12 to 2.36", "C129": "H134 1.08, C133 1.35, C130 1.47", "C130": "H135 1.08, C131 1.43, C129 1.47, Ru119 2.32", "C131": "H136 1.08, C132 1.43, C130 1.43, Ru119 2.12", "C132": "H137 1.08, C131 1.43, C133 1.47, Ru119 2.36", "C133": "H138 1.08, C129 1.35, C132 1.47", "H139": "Ru119 1.64", "H140": "Ru119 1.60"}, "bader_charges_e": {"Ru119": 0.64, "C129": -0.04, "C130": -0.1, "C131": -0.13, "C132": -0.15, "C133": -0.04, "H139": -0.14, "H140": -0.01}, "gap_eV": {"r²SCAN+rVV10": 1.17, "HSE06-D3(BJ)": 2.41}, "dipole_e_Å": 0.22}, {"state": "intermediate 2", "is": "a minimum", "energy_eV": 1.44, "lengths_Å": {"H140–C130": 2.26, "Ru119–H139": 1.64, "H139–H140": 1.66, "Ru119–C129": 3.03, "Ru119–C130": 2.3, "Ru119–C131": 2.11, "Ru119–C132": 2.35, "Ru119–C133": 3.05}, "other_bonds_since_the_reactants": "Ru119–H140 formed"}, {"state": "saddle 3", "is": "a saddle", "energy_eV": 1.52, "lengths_Å": {"H140–C130": 1.7, "Ru119–H139": 1.65, "H139–H140": 1.88, "Ru119–C129": 3.1, "Ru119–C130": 2.32, "Ru119–C131": 2.07, "Ru119–C132": 2.31, "Ru119–C133": 3.06}, "angles_deg": {"H139–H140–C130": 107, "Ru119–C130–H140": 45, "H140–H139–Ru119": 54, "C129–Ru119–H139": 67, "C130–Ru119–H139": 92, "C131–Ru119–H139": 111, "C132–Ru119–H139": 82, "C133–Ru119–H139": 61}, "imaginary_wavenumber_per_cm": 550, "bonded_neighbours_Å": {"Ru119": "H140 1.63, H139 1.65, 8 C at 2.07 to 2.32", "C129": "H134 1.08, C133 1.35, C130 1.48", "C130": "H135 1.08, C131 1.45, C129 1.48, Ru119 2.32", "C131": "H136 1.08, C132 1.43, C130 1.45, Ru119 2.07", "C132": "H137 1.08, C131 1.43, C133 1.47, Ru119 2.31", "C133": "H138 1.08, C129 1.35, C132 1.47", "H139": "Ru119 1.65", "H140": "Ru119 1.63"}, "bader_charges_e": {"Ru119": 0.66, "C129": -0.04, "C130": -0.06, "C131": -0.13, "C132": -0.14, "C133": -0.03, "H139": -0.22, "H140": -0.02}, "gap_eV": {"r²SCAN+rVV10": 1.17, "HSE06-D3(BJ)": 2.4}, "dipole_e_Å": 0.31}, {"state": "the path's end", "is": "a minimum", "energy_eV": 1.28, "lengths_Å": {"H140–C130": 1.19, "Ru119–H139": 1.67, "H139–H140": 2.34, "Ru119–C129": 3.25, "Ru119–C130": 2.43, "Ru119–C131": 2.04, "Ru119–C132": 2.28, "Ru119–C133": 3.12}, "bonded_neighbours_Å": {"Ru119": "H139 1.67, H140 1.94, 8 C at 2.04 to 2.43", "C129": "H134 1.08, C133 1.34, C130 1.51", "C130": "H135 1.09, H140 1.19, C131 1.50, C129 1.51, Ru119 2.43", "C131": "H136 1.08, C132 1.43, C130 1.50, Ru119 2.04", "C132": "H137 1.08, C131 1.43, C133 1.47, Ru119 2.28", "C133": "H138 1.08, C129 1.34, C132 1.47", "H139": "Ru119 1.67, Cu81 1.85", "H140": "C130 1.19, Ru119 1.94"}, "bader_charges_e": {"Ru119": 0.67, "C129": -0.06, "C130": -0.02, "C131": -0.13, "C132": -0.12, "C133": -0.02, "H139": -0.26, "H140": 0.0}, "gap_eV": {"r²SCAN+rVV10": 1.16, "HSE06-D3(BJ)": 2.4}, "dipole_e_Å": 0.34, "other_bonds_since_the_reactants": "Cu81–H139 and Ru119–H140 formed"}, {"state": "the surface after the step", "is": "a minimum", "lengths_Å": {"Ru119–H139": 1.8}, "bonded_neighbours_Å": {"Ru119": "H139 1.80, C122 2.12, C121 2.14, C123 2.16, C120 2.16, C124 2.16, O97 2.21", "H139": "Cu91 1.59, Ru119 1.80"}, "bader_charges_e": {"Ru119": 0.57, "H139": -0.32}, "gap_eV": {"r²SCAN+rVV10": 1.03, "HSE06-D3(BJ)": 2.1}, "band_edges_from_the_vacuum_eV": {"r²SCAN+rVV10": {"highest_filled": -4.03, "lowest_empty": -3.0}, "HSE06-D3(BJ)": {"highest_filled": -4.69, "lowest_empty": -2.59}}, "dipole_e_Å": 0.11, "other_bonds_since_the_reactants": "Cu91–H139 and O97–Ru119 formed, and Cu62–Cu91 and Cu67–Cu91 parted"}, {"state": "the leaving gas", "is": "a molecule of C₅H₆", "lengths_Å": {"H140–C130": 1.1}, "bonded_neighbours_Å": {"C129": "H134 1.08, C133 1.35, C130 1.50", "C130": "H135 1.10, H140 1.10, C131 1.50, C129 1.50", "C131": "H136 1.08, C132 1.35, C130 1.50", "C132": "H137 1.08, C131 1.35, C133 1.46", "C133": "H138 1.08, C129 1.35, C132 1.46", "H140": "C130 1.10"}, "bader_charges_e": {"C129": -0.05, "C130": 0.02, "C131": -0.05, "C132": -0.04, "C133": -0.04, "H140": 0.03}, "homo_lumo_gap_eV": {"r²SCAN+rVV10": 4.15, "HSE06-D3(BJ)": 5.0}}], "vibrations_at_its_top": {"method": "r²SCAN+rVV10, harmonic, with imaginary wavenumbers written as negative", "moving_atoms": "C5H7", "zero_point_energy_less_the_reactants_eV": 0.08, "wavenumbers_per_cm": [3624, 3219, 3207, 3206, 3192, 3187, 1490, 1428, 1377, 1375, 1283, 1132, 1070, 1066, 1034, 996, 914, 900, 848, 843, 841, 825, 816, 761, 631, 613, 587, 574, 398, 385, 285, 245, 112, 86, 61, -270]}, "positions_Å": {"saddle 1": "Ru119 2.78 7.46 17.08; C129 3.20 10.04 18.09; C130 3.22 8.85 18.89; C131 1.92 8.28 18.87; C132 1.19 8.97 17.85; C133 1.98 10.11 17.45; H134 4.05 10.68 17.90; H135 4.02 8.56 19.56; H136 1.53 7.53 19.54; H137 0.14 8.82 17.63; H138 1.69 10.84 16.70; H139 3.55 8.80 15.66; H140 4.16 8.61 16.13", "the surface after the step": "Cu91 3.37 9.89 14.56; O97 6.19 8.88 15.26; Ru119 4.28 7.97 15.91; C120 3.38 6.08 15.39; C121 2.55 6.80 16.34; C122 3.30 7.05 17.54; C123 4.59 6.43 17.39; C124 4.65 5.85 16.09; H139 3.64 9.64 16.11"}}], "rates": {"about": "Rates are by transition-state theory, from each named method's energies on r²SCAN+rVV10's structures, with a value for each temperature. The spread is the range of the methods' logarithms. rev-vdW-DF2 and optB88-vdW are close kin, so their agreement shows little. Gases are ideal, with their translation, rigid rotation, symmetry number and spin. Calculated vibrations are r²SCAN+rVV10's harmonic ones, of the whole molecule and of the surface's light atoms that it engages. A small imaginary one counts as real, and any under 50 cm⁻¹ is raised to that. Every site is taken to cover 0.2 nm², to match the calculated one, to ignore its neighbours and to trap each molecule that strikes it while it's empty. Desorption follows from that by detailed balance. “At once” marks a constant over kT/h, about 10¹³ s⁻¹, where this theory fails and no spread is given. A reaction's rate is how fast an unreacted site is converted for good, if that were its only reaction. A product can fall back until its by-product leaves, or until a further step uses it up, which is assumed to take a second. Only the time that a site spends unreacted is counted, so a rate can exceed that step's. The rate includes the wait for a molecule, so it can't exceed the collisions, and methods that all reach that limit may still differ on the barrier. Tunnelling, other conformers and a weakly bound molecule's free gliding are left out, so the spread isn't the whole error. These are single steps on an ideal face, and not rates of growth.", "celsius": [150, 250, 350, 450], "gas_pressure_Pa": 10, "log10_collisions_with_a_site_per_second": [5.3, 5.2, 5.2, 5.1], "the_whole_molecule": {"vibrations": "calculated", "entropy_of_adsorption_J_per_mol_K_at_250_C_and_1_bar": -68, "desorption": {"log10_prefactor_per_second_at_250_C": 12.6, "arrhenius_activation_energy_eV_at_250_C": {"optB88-vdW": 0.02, "HSE06-D3(BJ)": 0.04}, "log10_rate_constant_per_second": {"r²SCAN+rVV10": [12.8, 12.7, 12.7, 12.7], "rev-vdW-DF2": [12.7, 12.7, 12.6, 12.6], "optB88-vdW": [12.3, 12.4, 12.4, 12.4], "HSE06-D3(BJ)": [12.1, 12.2, 12.2, 12.3], "spread": [0.7, 0.5, 0.5, 0.4]}}, "log10_share_of_sites_taken_if_it_did_not_react": {"r²SCAN+rVV10": [-7.5, -7.5, -7.5, -7.5], "rev-vdW-DF2": [-7.4, -7.4, -7.5, -7.5], "optB88-vdW": [-7.1, -7.2, -7.2, -7.3], "HSE06-D3(BJ)": [-6.8, -7.0, -7.1, -7.1], "spread": [0.7, 0.5, 0.4, 0.4]}}, "reactions": [{"equation": "Ru(C₅H₅)(C₅H₄)* + H₂ → RuH(C₅H₄)* + CpH", "vibrations": "calculated", "over_its_transition_state_from_the_bound_molecule": {"log10_prefactor_per_second_at_250_C": 11.0, "arrhenius_activation_energy_eV_at_250_C": {"r²SCAN+rVV10": 1.61, "rev-vdW-DF2": 1.56, "optB88-vdW": 1.57, "HSE06-D3(BJ)": 1.7}, "log10_rate_constant_per_second": {"r²SCAN+rVV10": [-8.2, -4.5, -2.0, -0.3], "rev-vdW-DF2": [-7.7, -4.1, -1.7, 0.0], "optB88-vdW": [-7.8, -4.2, -1.8, 0.0], "HSE06-D3(BJ)": [-9.3, -5.4, -2.8, -0.9], "spread": [1.6, 1.3, 1.1, 0.9]}}, "log10_reverse_rate_constant_per_second": {"r²SCAN+rVV10": [10.7, 11.2, 11.6, 11.9], "rev-vdW-DF2": [11.2, 11.7, 12.0, 12.3], "optB88-vdW": [11.1, 11.6, 11.9, 12.2], "HSE06-D3(BJ)": [10.5, 11.1, 11.5, 11.9], "spread": [0.7, 0.6, 0.5, 0.4]}, "desorption_of_its_by_product": {"log10_prefactor_per_second_at_250_C": 17.9, "arrhenius_activation_energy_eV_at_250_C": {"r²SCAN+rVV10": 1.1, "rev-vdW-DF2": 1.04, "optB88-vdW": 1.1, "HSE06-D3(BJ)": 1.35}, "log10_rate_constant_per_second": {"r²SCAN+rVV10": [4.8, 7.3, 9.0, 10.2], "rev-vdW-DF2": [5.5, 7.9, 9.5, 10.6], "optB88-vdW": [4.7, 7.2, 8.9, 10.1], "HSE06-D3(BJ)": [1.8, 4.9, 7.0, 8.4], "spread": [3.7, 3.0, 2.5, 2.2]}}, "log10_chance_that_a_colliding_molecule_reacts_before_it_leaves": {"r²SCAN+rVV10": [-26.8, -21.2, -17.4, -14.7], "rev-vdW-DF2": [-26.0, -20.5, -16.9, -14.2], "optB88-vdW": [-26.5, -20.9, -17.2, -14.5], "HSE06-D3(BJ)": [-30.1, -23.9, -19.6, -16.6], "spread": [4.1, 3.4, 2.7, 2.4]}, "log10_rate_per_site_per_second": {"r²SCAN+rVV10": [-21.6, -16.0, -12.2, -9.5], "rev-vdW-DF2": [-20.8, -15.3, -11.7, -9.1], "optB88-vdW": [-21.2, -15.7, -12.0, -9.3], "HSE06-D3(BJ)": [-24.9, -18.6, -14.5, -11.5], "spread": [4.1, 3.3, 2.8, 2.4]}}]}, "run_times": ["r²SCAN+rVV10 relaxation, with the learned potential PET-MAD choosing the steps, 6 runs (129 to 140 atoms): 127 to 946 s each on 16 vCPUs (AMD EPYC, Intel Xeon).", "r²SCAN+rVV10 single point, with a search for lower electronic states, 13 runs (129 to 140 atoms): 199 to 2,358 s each on 16 vCPUs (AMD EPYC, Intel Xeon).", "r²SCAN+rVV10 relaxation of a molecule in the DFT code, with the learned potential PET-MAD choosing the steps, 2 runs (2 to 11 atoms): 13 to 19 s each on 8 vCPUs (AMD EPYC).", "r²SCAN+rVV10 single point of a molecule in the DFT code, with a search for lower electronic states, 2 runs (2 to 11 atoms): 18 to 82 s each on 8 vCPUs (AMD EPYC, Intel Xeon).", "search for the step's paths with the learned potential PET-MAD and D3(BJ) (140 atoms): 3,465 s on 32 vCPUs (AMD EPYC).", "first guesses at the step's saddles with the learned potential PET-MAD and D3(BJ) (140 atoms): 826 s on 16 vCPUs (AMD EPYC).", "searches for saddles and their ends with a learned potential, and not DFT, 3 runs (140 atoms): 13 to 606 s each on one shared H100.", "turning groups about their bonds, with no energies: 3 s on 4 vCPUs (AMD EPYC).", "checks of the proposed structures with the learned potential PET-MAD and D3(BJ) (140 atoms): 588 s on 8 vCPUs (AMD EPYC).", "r²SCAN+rVV10 search for saddles and their ends in the DFT code, with the learned potential PET-MAD choosing the steps (140 atoms): 1,824 s on 32 vCPUs (AMD EPYC).", "anneals by molecular dynamics, and relaxations with a learned potential, and not DFT (129 atoms): 67 s on one shared H100.", "rev-vdW-DF2 single point of a molecule in the DFT code, with a search for lower electronic states, 2 runs (2 to 11 atoms): 10 to 35 s each on 8 vCPUs (AMD EPYC, Intel Xeon).", "optB88-vdW single point of a molecule in the DFT code, with a search for lower electronic states, 2 runs (2 to 11 atoms): 10 to 35 s each on 8 vCPUs (AMD EPYC, Intel Xeon).", "HSE06-D3(BJ) single point of a molecule in the DFT code, with a search for lower electronic states, 2 runs (2 to 11 atoms): 9 to 39 s each on 8 vCPUs (AMD EPYC, Intel Xeon).", "rev-vdW-DF2 single point, with a search for lower electronic states (138 atoms): 154 s on 16 vCPUs (Intel Xeon).", "optB88-vdW single point, with a search for lower electronic states (138 atoms): 88 s on 16 vCPUs (AMD EPYC).", "HSE06-D3(BJ) single point, with a search for lower electronic states (138 atoms): 797 s on 16 vCPUs (AMD EPYC).", "rev-vdW-DF2 single points on 6 structures in the DFT code, with a search for lower electronic states (140 atoms): 1,778 s on 16 vCPUs (Intel Xeon).", "optB88-vdW single points on 6 structures in the DFT code, with a search for lower electronic states (140 atoms): 2,188 s on 16 vCPUs (Intel Xeon).", "HSE06-D3(BJ) single points on 6 structures in the DFT code, with a search for lower electronic states (140 atoms): 15,058 s on 16 vCPUs (Intel Xeon).", "r²SCAN+rVV10 force constants by finite differences in the DFT code, 8 runs (129 to 140 atoms): 285 to 2,291 s each on 16 vCPUs (AMD EPYC, Intel Xeon).", "r²SCAN+rVV10 force constants by finite differences in the DFT code, 2 runs (2 to 11 atoms): 25 to 529 s each on 8 vCPUs (AMD EPYC, Intel Xeon)."]}